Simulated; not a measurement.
{"formula": "LiTaO3", "space_group": "R3c", "property": "point defect", "of": {"defect": "Gd on Li's site"}, "method": {"name": "HSE06 supercell at one k-point, with the atoms relaxed from where r²SCAN left them after a search in PBEsol, and corrected for its size, with r²SCAN's changes of energy in a larger supercell of 190 atoms, with the 4f electrons of Gd held in the core, as many as Gd³⁺ has", "program": "VASP 6.6.1, with our DFT code for the band gap and the permittivities, and pydefect 0.10.1 for the correction", "known_error": "This sort of defect wasn't checked systematically, but donors' levels deeper than 0.1 eV were 0.3 eV from measured ones on average, and anion vacancies' 0.5 eV; any level at which the 4f shell of Gd gains or loses an electron is missing, and so is any charge that needs one; those tests had no larger supercell and no relaxation in the hybrid."}, "notes": ["Charges from +2 to 0 were calculated, in a supercell of 80 atoms whose images lie 10.3 Å apart. There, at one mean-value k-point, away from Γ, VASP relaxed ten defect structures with PBEsol, and then, with r²SCAN, the best at each charge that the defect held. A relaxation stops, often at its first step in the second functional, once it is predicted to gain under 4 meV more in the first or 8 meV in the second, and that gain is counted. One that runs out of steps may have up to 50 meV left. The size correction (after Kumagai and Oba) uses a static permittivity of 33 to 39 by axis.", "The 4f electrons of Gd are held in the core, so any band edge, level or trapping that they would bring is left out.", "Only the nearest neighbours are listed, so longer bonds may be left out.", "The remaining notes are on the crystal's structure and ground state.", "In a wide-gap oxide of Ti, V, Nb, Ta, Mo or W, the gap in r²SCAN is typically 0 to 15% below the measured edge of absorption, by our tests.", "With spin–orbit coupling a gap in r²SCAN is usually too narrow, so it needn't be nearer the real one than the gap without."], "caution": "Some of these results are doubtful; see the notes after them.", "values": {"host_band_gap_eV": 5.41, "stable_charges": [2, 1, 0], "further_charges_may_be_stable": true, "transition_levels": [{"charges": "+2/+1", "above_valence_band_eV": 4.76, "below_conduction_band_eV": 0.65}, {"charges": "+1/0", "above_valence_band_eV": null, "below_conduction_band_eV": null}]}, "structure": {"cell": {"a": 5.136, "c": 13.8}, "sites": [["Li", "6a", 0, 0, 0], ["Ta", "6a", 0, 0, 0.2168], ["O", "18b", 0.0471, 0.3437, 0.2856]], "relaxed_in": "r²SCAN", "starting_structure": "a measured one from the Crystallography Open Database"}, "ground_state": {"method": "r²SCAN", "program": "our DFT code", "energy_above_hull_meV_per_atom": 0, "magnetic_order": "none"}, "notes_on_the_results": {"notes": ["VASP then relaxed the perfect cell and two of the defect's structures in HSE06, on the same lattice. The perfect cell's atoms moved by up to 0.02 Å, which gained 0.08 eV, and the defect's structures were given the same moves beforehand. The valence-band top is the perfect cell's highest level, moved by r²SCAN's step from its k-point to the true top. The gap of 5.41 eV is HSE06's by our DFT code on r²SCAN's structure, plus the 0.02 eV by which relaxing widened it at the cell's k-point. These values leave out spin–orbit coupling, which narrows the ground state's gap by 0.13 eV.", "With r²SCAN, VASP also relaxed the states that are stable or nearly so in a larger supercell, of 190 atoms whose images lie 13.7 Å apart, and corrected them likewise. That changed their energies by +0.15 eV at +2 and −0.07 eV at +1. HSE06 wasn't run in that cell, and its energies at those charges are given the same changes. A still larger cell might move a level by up to as much again, either way.", "As the Fermi level rises through the gap, the defect's charge goes from +2 to +1, then 0. (+2/+1) lies 4.76 eV above the valence-band top and 0.65 eV below the conduction-band bottom. (+1/0) isn't settled: at a charge of 0, a further electron may well be held like the one before it, but this method can't show by how much. It isn't known whether the defect can turn negative.", "Counting from the valence-band top, the study from r²SCAN's energies, in HSE06's gap of 5.39 eV on r²SCAN's structure, has (+2/+1) at 4.88 eV; (+1/0) not settled. That study's energy at a charge of +1 isn't plain r²SCAN's, whose self-interaction tends to spread a carrier. The trapped electron's energy is taken from its orbital, as calculated in the same structure without that carrier.", "At a charge of +2, it has 6 O at 2.18 to 2.46 Å, where Li had 6 O at 2.05 to 2.28 Å, and lies 0.4 Å off the site. At a charge of +1, with one unpaired electron and 84% of the atoms' spin on eight Ta, it has 6 O at 2.16 to 2.49 Å, where Li had 6 O at 2.05 to 2.28 Å, and lies 0.4 Å off the site.", "The defect's own relaxation in HSE06 gained 0.04 eV at +2 and 0.38 eV at +1. At a charge of +1 a carrier has a wide orbital, which in so small a cell gains up to 0.16 eV too much by exchange with itself, so it may be bound that much less. With self-interaction taken out, the study in r²SCAN traps an electron 0.50 eV from the conduction-band bottom, at a charge of +1. Methods can differ by half an eV or more on such a carrier, even on one structure.", "The following capture's numbers are only for information, and aren't settled, since a carrier has a wide orbital, which so small a cell confines. At a charge of +1 the defect can capture a hole from the valence-band top, which frees 4.76 eV. The atoms then move, by 1.6 amu^½ Å in mass-weighted distance, and give 0.40 eV to phonons, so the emission peaks at 4.36 eV. Of that relaxation, 0.26 eV is the correction for the cell's size, mostly for the ions' polarisation beyond it. The motion and its forces are only those within the cell. By the forces that set off that motion, the phonons' mean energy is 57 meV, and so the Huang–Rhys factor is 6.9. That makes the band 0.36 eV wide at half its height in the cold, and 0.40 eV at 300 K. The two states' parabolas cross 11.9 eV up, which is the classical barrier to capture without light. Any error in HSE06's gap passes into these energies.", "The larger supercell lowers the level (+2/+1) by 0.22 eV, or 4% of the gap. That move may be false, since the change at +1 is that of a trapped carrier, where the hybrid's has a wide orbital. In such a compound of Ta, HSE06's gap may be too wide as well as too narrow, and the levels' depths err with it.", "The remaining notes are on the crystal's structure and ground state.", "Learned potentials relaxed some other structures of this formula and put them higher, and DFT didn't calculate them, so one may still be lower."]}, "run_times": {"this_property": ["Our DFT code, r²SCAN single point (10 atoms, 108 k-points): 4 s on 4 vCPUs (Intel Xeon 6975P-C).", "Our DFT code, HSE06 single point with band energies (10 atoms, 4×4×4 k-mesh, bands at 3 k-points): 14 s on 16 vCPUs (Intel Xeon).", "Our DFT code, r²SCAN single point with band energies (10 atoms, 6×6×6 k-mesh, bands at 4 k-points): 6 s on 4 vCPUs (AMD EPYC 9R45).", "Our DFT code, r²SCAN DFPT Γ-point phonons, permittivity and Born charges with their ground state (10 atoms, 108 k-points, 108-point k-mesh for the density and further k-points of its own for the field's response): 42 s on 4 vCPUs (Intel Xeon Platinum 8259CL).", "pydefect, finite-size charge corrections, 18 runs: 1 to 8 s each on 4 vCPUs, summing to 45 s.", "Its runs, timed or not, include those on the perfect crystal, and the semilocal search for the defect's structures."]}}